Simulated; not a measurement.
{"material": "VH₂ on InGaP₂(001)", "family": "metallic compounds on III–V and II–VI semiconductors", "design": {"semiconductor": "InGaP2", "face": "(001)", "contact": "VH2"}, "name": "VH₂ on InGaP₂(001)", "semiconductor": "InGaP2", "semiconductor_face": "(001)", "contact": "VH2", "contact_structure": "relaxed from COD 1538936", "contact_space_group": "Fm-3m", "spin": "none, so any magnetic order is left out", "terminating_element": null, "segregated_element": null, "method": "Periodic cells of alternating semiconductor and contact, each with two interfaces and its own orientation of the contact, which takes the strain. The learned potential PET-MAD chose each cell's endings and arrangement. Our DFT code then relaxed all but the semiconductor's middle in r²SCAN (PAW, 480 eV). A barrier joins r²SCAN's Fermi level to the bulk's HSE06 band edges through the electrostatic potential in that middle, with spin–orbit coupling in the valence edge. It and the interface energy are means of the cell's two interfaces. The interface energy is against the bulk semiconductor and the strained contact, whose strain energy is the learned potential's, at the chemical potentials given, which are in the middle of any range that is left free, and against the pure element for any added atoms. That with no reservoir has each cell at the potentials that favour it least, of those that the two crystals allow with the difference between the two mixed elements held as given. A relaxation has settled once its forces are under 0.12 eV/Å and the next step promises under 0.03 eV, or once they are under 0.35 eV/Å and two steps have gained under 0.03 eV.", "check_against_measurements": {"summary": "This method failed its comparison with measurements on such contacts. Against 47 published barriers of cleanly laid contacts on III–V crystals, nearly all pure metals and two on an antimony-covered face, it was 0.30 eV off (root mean square), and 0.19 eV too low on average. The difference between two contacts on one crystal was 0.22 eV off, which is worse than the 0.17 eV of predicting none, though the difference between two semiconductors under one metal did beat that. These compounds, the ordered alloys and interface energies are unchecked. So these values are this method's, and aren't known to be a real contact's.", "properties": {}}, "notes": ["every interface is clean and at 0 K; the search lets the outer 3 to 4 Å of each crystal mix, which for a reactive metal can take up most or all of the contact, as that may be only 11 Å thick", "the search is short and can miss the lowest arrangement, and the barriers have no image lowering or band bending", "the k-mesh is shifted to leave out the zone's centre, so states at a band's very edge aren't sampled; a negative barrier means that the Fermi level lies in the band, and its size is rough", "VASP supplied the band edges' small steps from the k-mesh to the true extrema, and the spin–orbit shift", "the two mixed elements' chemical potentials differ as the energies of formation of InP and GaP do, or as nearly as the contact allows", "InGaP₂ is an ordered crystal, which stands for the alloy with equal parts"], "caution": "Some of these results are doubtful; see the notes after them.", "electron_barrier_eV": 0.68, "hole_barrier_eV": 1.05, "hse06_band_gap_eV": 1.73, "interface_energy_J_per_m2": 0.77, "interface_energy_with_no_reservoir_J_per_m2": 1.26, "values_are": "means over the cells", "cells_without_a_result": 0, "barrier_standard_error_eV": 0.09, "barrier_standard_error_is": "from these cells' scatter", "chemical_potentials_against_the_elements_eV": {"In": -0.35, "Ga": -0.64, "P": -0.35, "V": -0.35, "H": -0.18}, "cells": [{"contact_face": "(100)", "contact_strains_percent": [0.8, 0.8], "area_angstrom2": 80.1, "formula": "H108Ga20In20P47V64", "electron_barrier_eV": 0.78, "hole_barrier_eV": 0.95, "interface_energy_J_per_m2": 0.79, "k_mesh": [4, 4, 1], "largest_force_eV_per_angstrom": 0.084, "relaxation_settled": true, "thickest_mixed_layer_angstrom": 0.4, "contact_atoms": 172, "contact_atoms_over_3.6_angstrom_from_the_semiconductors": 107, "structure_from_the_learned_potential": {"lattice_angstrom": [[4.002, 8.004, 0.0], [-8.004, 4.002, 0.0], [1.177, -0.307, 38.392]], "species": ["H", "H", "H", "H", "H", "H", "H", "H", "H", "H", "H", "H", "H", "H", "H", "H", "H", "H", "V", "V", "V", "V", "V", "V", "V", "V", "V", "H", "H", "H", "H", "H", "H", "H", "H", "H", "H", "H", "H", "H", "H", "H", "H", "H", "H", "V", "V", "V", "V", "V", "V", "V", "V", "V", "P", "P", "P", "P", "P", "P", "In", "In", "In", "In", "In", "P", "P", "P", "P", "P", "Ga", "Ga", "Ga", "Ga", "Ga", "P", "P", "P", "P", "P", "In", "In", "In", "In", "In", "P", "P", "P", "P", "P", "Ga", "Ga", "Ga", "Ga", "Ga", "P", "P", "P", "P", "P", "In", "In", "In", "In", "In", "P", "P", "P", "P", "P", "Ga", "Ga", "Ga", "Ga", "Ga", "P", "P", "P", "P", "P", "In", "In", "In", "In", "In", "P", "P", "P", "P", "P", "Ga", "Ga", "Ga", "Ga", "Ga", "V", "P", "P", "P", "P", "P", "P", "V", "V", "V", "V", "V", "V", "V", "V", "V", "H", "H", "H", "H", "H", "H", "H", "H", "H", "H", "H", "H", "H", "H", "H", "H", "H", "H", "V", "V", "V", "V", "V", "V", "V", "V", "V", "H", "H", "H", "H", "H", "H", "H", "H", "H", "H", "H", "H", "H", "H", "H", "H", "H", "H", "V", "V", "V", "V", "V", "V", "V", "V", "V", "H", "H", "H", "H", "H", "H", "H", "H", "H", "H", "H", "H", "H", "H", "H", "H", "H", "H", "V", "V", "V", "V", "V", "V", "V", "V", "V", "H", "H", "H", "H", "H", "H", "H", "H", "H", "H", "H", "H", "H", "H", "H", "H", "H", "H", "V", "V", "V", "V", "V", "V", "V", "V", "V"], "cartesian_positions_angstrom": [[-0.725, 4.399, -16.032], [-1.384, 6.418, -16.022], [-2.723, 10.404, -16.018], [-3.412, 5.74, -16.018], [-6.054, 7.067, -16.011], [-2.741, 3.704, -16.005], [-5.394, 5.077, -16.006], [-4.066, 7.739, -16.009], [-2.043, 8.4, -16.008], [-0.056, 9.074, -15.996], [0.617, 7.063, -15.993], [1.283, 5.099, -15.996], [-4.749, 9.749, -15.989], [-4.711, 3.051, -15.993], [-7.415, 4.409, -15.987], [-0.072, 2.374, -15.984], [-2.044, 1.72, -15.965], [2.612, 7.742, -15.964], [-2.07, 5.068, -15.024], [0.61, 3.744, -15.011], [-6.063, 3.733, -14.995], [-3.388, 9.079, -14.995], [-0.703, 7.745, -14.961], [-4.729, 6.414, -14.955], [1.931, 6.429, -14.916], [-3.386, 2.369, -14.914], [-0.728, 1.055, -14.888], [-0.729, 4.423, -13.998], [-1.372, 6.379, -13.993], [-2.704, 3.752, -13.979], [-2.029, 8.442, -13.955], [-4.747, 9.748, -13.948], [-4.778, 3.022, -13.944], [-2.682, 10.39, -13.947], [-5.391, 5.088, -13.936], [-6.029, 7.101, -13.938], [1.243, 5.1, -13.925], [-3.424, 5.733, -13.934], [-0.038, 2.389, -13.906], [-4.095, 7.729, -13.922], [-7.39, 4.408, -13.887], [-0.046, 9.024, -13.868], [0.61, 7.058, -13.853], [-2.011, 1.702, -13.829], [2.625, 7.727, -13.774], [-2.676, 7.085, -12.935], [-4.085, 4.339, -12.897], [-6.682, 5.781, -12.883], [-3.967, 10.992, -12.875], [-5.424, 8.467, -12.879], [-1.348, 3.16, -12.857], [-0.137, 5.692, -12.849], [-1.402, 9.712, -12.718], [1.261, 8.362, -12.692], [-3.313, 2.446, -11.788], [-2.194, 5.092, -11.714], [-3.479, 8.939, -11.699], [0.698, 3.694, -11.649], [-0.756, 7.671, -11.582], [-6.145, 3.883, -11.563], [2.051, 6.396, -10.502], [-6.054, 6.029, -9.956], [-1.967, 1.389, -9.887], [-2.005, 10.009, -9.676], [-1.886, 6.27, -9.537], [-4.182, 10.064, -8.404], [0.289, 6.005, -8.386], [-4.075, 6.084, -8.332], [-0.01, 1.959, -8.34], [-3.924, 1.948, -8.274], [-3.978, 4.013, -7.032], [-4.071, 8.094, -7.03], [0.0, -0.023, -7.012], [0.024, 4.018, -7.076], [0.038, 7.952, -6.978], [-5.988, 3.994, -5.733], [1.977, 3.997, -5.703], [2.023, 8.007, -5.681], [-1.973, 4.019, -5.749], [-2.023, 7.997, -5.748], [-2.001, 10.005, -4.164], [-6.003, 6.003, -4.164], [2.001, 6.003, -4.164], [-2.001, 2.001, -4.164], [-2.001, 6.003, -4.164], [0.0, 10.005, -2.616], [-4.002, 6.003, -2.616], [-4.002, 10.005, -2.616], [0.0, 2.001, -2.616], [0.0, 6.003, -2.616], [-4.002, 4.002, -1.308], [-4.002, 8.004, -1.308], [0.0, 0.0, -1.308], [0.0, 4.002, -1.308], [0.0, 8.004, -1.308], [-6.003, 4.002, 0.0], [2.001, 4.002, 0.0], [2.001, 8.004, 0.0], [-2.001, 4.002, 0.0], [-2.001, 8.004, 0.0], [-2.001, 10.005, 1.549], [-6.003, 6.003, 1.549], [2.001, 6.003, 1.549], [-2.001, 2.001, 1.549], [-2.001, 6.003, 1.549], [0.0, 10.005, 3.098], [-4.002, 6.003, 3.098], [-4.002, 10.005, 3.098], [0.0, 2.001, 3.098], [0.0, 6.003, 3.098], [-4.002, 4.002, 4.406], [-4.002, 8.004, 4.406], [0.0, 0.0, 4.406], [0.0, 4.002, 4.406], [0.0, 8.004, 4.406], [-6.024, 4.036, 5.755], [2.009, 3.938, 5.73], [2.032, 8.022, 5.691], [-1.996, 3.938, 5.697], [-2.024, 8.072, 5.721], [-2.072, 5.994, 7.12], [2.037, 6.002, 7.168], [-1.878, 1.96, 7.31], [-2.089, 10.067, 7.34], [-6.011, 5.991, 7.4], [-0.034, 6.123, 8.559], [-3.971, 2.041, 8.726], [-3.898, 5.857, 8.86], [-4.153, 9.749, 8.921], [0.031, 1.994, 9.028], [0.102, 4.184, 9.847], [-0.378, 8.069, 9.871], [-3.581, 3.879, 10.167], [-4.036, 7.76, 10.23], [-4.567, 10.641, 11.096], [0.319, 1.215, 11.447], [-5.441, 3.935, 11.549], [-6.246, 7.376, 11.64], [-2.116, 8.603, 11.644], [-2.038, 2.008, 11.735], [-1.115, 4.799, 11.746], [0.632, 7.363, 11.828], [-4.222, 8.154, 12.815], [-3.01, 3.963, 12.83], [1.066, 5.338, 12.935], [-2.802, 10.696, 12.941], [-0.124, 9.33, 12.98], [2.514, 8.1, 13.024], [-1.455, 6.756, 13.032], [-0.288, 2.883, 13.068], [-5.673, 5.529, 13.161], [-2.908, 7.423, 13.961], [-2.286, 5.381, 13.975], [-5.544, 8.771, 13.992], [-4.236, 4.738, 13.992], [-3.559, 9.388, 14.013], [-4.849, 6.881, 14.018], [-4.149, 11.383, 14.028], [1.789, 6.695, 14.033], [-1.502, 10.055, 14.033], [-3.592, 2.722, 14.042], [-6.247, 4.046, 14.079], [-1.685, 3.465, 14.097], [1.152, 8.734, 14.116], [-0.898, 1.468, 14.112], [-0.176, 6.061, 14.112], [-0.85, 8.098, 14.115], [0.445, 4.151, 14.147], [1.019, 2.178, 14.155], [-3.562, 6.098, 15.015], [-4.882, 10.079, 15.057], [-2.227, 8.754, 15.09], [-7.562, 4.754, 15.101], [-4.892, 3.404, 15.099], [-2.243, 2.097, 15.133], [0.466, 7.409, 15.141], [-0.929, 4.779, 15.145], [-6.22, 7.479, 15.146], [-4.223, 4.764, 16.109], [-2.9, 7.413, 16.112], [-4.225, 11.406, 16.127], [-3.558, 9.426, 16.126], [-4.87, 6.76, 16.124], [-1.557, 10.077, 16.136], [-2.27, 5.441, 16.137], [1.809, 6.743, 16.145], [-0.888, 8.094, 16.144], [-0.892, 1.429, 16.153], [-6.222, 4.084, 16.138], [-5.54, 8.792, 16.152], [-3.574, 2.759, 16.154], [-6.9, 6.107, 16.149], [0.426, 4.107, 16.165], [-1.571, 3.426, 16.167], [1.112, 8.754, 16.166], [-0.222, 6.09, 16.17], [2.455, 8.092, 17.182], [-2.892, 10.761, 17.168], [-0.227, 9.425, 17.187], [1.117, 5.43, 17.192], [-4.216, 8.093, 17.169], [-1.566, 6.762, 17.176], [-0.224, 2.761, 17.186], [-5.557, 5.43, 17.163], [-2.906, 4.102, 17.181], [-0.226, 6.095, 18.227], [-5.546, 8.76, 18.225], [-2.893, 7.427, 18.222], [-1.565, 3.429, 18.226], [-6.888, 6.092, 18.223], [-4.233, 4.765, 18.221], [1.118, 8.761, 18.225], [-4.216, 11.427, 18.223], [-1.559, 10.098, 18.223], [-0.887, 1.421, 18.229], [-6.224, 4.091, 18.218], [-3.558, 2.756, 18.227], [1.786, 6.76, 18.228], [-3.556, 9.426, 18.219], [-0.89, 8.087, 18.225], [0.446, 4.091, 18.233], [-4.888, 6.758, 18.218], [-2.227, 5.425, 18.226], [-4.885, 10.099, 19.267], [-2.222, 8.768, 19.269], [0.449, 7.432, 19.267], [-6.222, 7.428, 19.268], [-3.56, 6.097, 19.27], [-0.889, 4.761, 19.27], [-7.554, 4.761, 19.266], [-4.895, 3.429, 19.267], [-2.222, 2.093, 19.267], [0.446, 4.089, 20.31], [-4.887, 6.761, 20.314], [-2.225, 5.427, 20.308], [-0.886, 1.419, 20.314], [-6.225, 4.092, 20.314], [-3.556, 2.758, 20.307], [1.789, 6.77, 20.312], [-3.552, 9.435, 20.313], [-0.883, 8.099, 20.306], [-4.221, 11.431, 20.317], [-1.555, 10.097, 20.314], [1.125, 8.757, 20.314], [-5.551, 8.762, 20.309], [-2.891, 7.428, 20.309], [-0.217, 6.093, 20.306], [-6.889, 6.09, 20.314], [-4.224, 4.76, 20.312], [-1.55, 3.42, 20.312], [-4.219, 8.106, 21.356], [-1.551, 6.768, 21.346], [1.121, 5.435, 21.346], [-5.56, 5.426, 21.36], [-2.887, 4.088, 21.351], [-0.222, 2.747, 21.359], [-2.894, 10.771, 21.364], [-0.21, 9.431, 21.352], [2.459, 8.1, 21.367]]}, "structure_relaxed_in_r2scan": {"lattice_angstrom": [[4.002, 8.004, 0.0], [-8.004, 4.002, 0.0], [1.17, -0.299, 38.367]], "species": ["H", "H", "H", "H", "H", "H", "H", "H", "H", "H", "H", "H", "H", "H", "H", "H", "H", "H", "V", "V", "V", "V", "V", "V", "V", "V", "V", "H", "H", "H", "H", "H", "H", "H", "H", "H", "H", "H", "H", "H", "H", "H", "H", "H", "H", "V", "V", "V", "V", "V", "V", "V", "V", "V", "P", "P", "P", "P", "P", "P", "In", "In", "In", "In", "In", "P", "P", "P", "P", "P", "Ga", "Ga", "Ga", "Ga", "Ga", "P", "P", "P", "P", "P", "In", "In", "In", "In", "In", "P", "P", "P", "P", "P", "Ga", "Ga", "Ga", "Ga", "Ga", "P", "P", "P", "P", "P", "In", "In", "In", "In", "In", "P", "P", "P", "P", "P", "Ga", "Ga", "Ga", "Ga", "Ga", "P", "P", "P", "P", "P", "In", "In", "In", "In", "In", "P", "P", "P", "P", "P", "Ga", "Ga", "Ga", "Ga", "Ga", "V", "P", "P", "P", "P", "P", "P", "V", "V", "V", "V", "V", "V", "V", "V", "V", "H", "H", "H", "H", "H", "H", "H", "H", "H", "H", "H", "H", "H", "H", "H", "H", "H", "H", "V", "V", "V", "V", "V", "V", "V", "V", "V", "H", "H", "H", "H", "H", "H", "H", "H", "H", "H", "H", "H", "H", "H", "H", "H", "H", "H", "V", "V", "V", "V", "V", "V", "V", "V", "V", "H", "H", "H", "H", "H", "H", "H", "H", "H", "H", "H", "H", "H", "H", "H", "H", "H", "H", "V", "V", "V", "V", "V", "V", "V", "V", "V", "H", "H", "H", "H", "H", "H", "H", "H", "H", "H", "H", "H", "H", "H", "H", "H", "H", "H", "V", "V", "V", "V", "V", "V", "V", "V", "V"], "cartesian_positions_angstrom": [[-0.728, 4.402, -16.047], [-1.374, 6.419, -16.022], [-2.717, 10.397, -16.026], [-3.411, 5.734, -16.024], [-6.049, 7.063, -16.029], [-2.732, 3.698, -16.018], [-5.395, 5.063, -16.014], [-4.067, 7.74, -16.009], [-2.036, 8.398, -16.005], [-0.058, 9.061, -15.99], [0.614, 7.057, -15.981], [1.293, 5.1, -16.013], [-4.744, 9.744, -15.999], [-4.705, 3.043, -16.004], [-7.404, 4.408, -15.995], [-0.061, 2.364, -15.998], [-2.027, 1.716, -15.967], [2.626, 7.738, -15.958], [-2.055, 5.063, -15.036], [0.606, 3.748, -15.052], [-6.061, 3.704, -15.015], [-3.374, 9.088, -15.008], [-0.708, 7.739, -14.951], [-4.736, 6.403, -14.955], [1.938, 6.411, -14.929], [-3.382, 2.36, -14.957], [-0.704, 1.052, -14.892], [-0.714, 4.427, -14.019], [-1.376, 6.381, -13.995], [-2.699, 3.725, -13.997], [-2.006, 8.474, -13.938], [-4.725, 9.77, -13.954], [-4.762, 2.973, -13.94], [-2.665, 10.392, -13.918], [-5.383, 5.052, -13.955], [-6.043, 7.106, -13.972], [1.218, 5.103, -13.939], [-3.414, 5.708, -13.956], [-0.035, 2.412, -13.929], [-4.093, 7.746, -13.956], [-7.372, 4.392, -13.911], [-0.03, 9.042, -13.849], [0.607, 7.049, -13.851], [-2.018, 1.707, -13.84], [2.612, 7.735, -13.777], [-2.681, 7.098, -12.992], [-4.077, 4.302, -12.949], [-6.679, 5.786, -12.958], [-3.987, 11.025, -12.906], [-5.45, 8.468, -12.962], [-1.317, 3.183, -12.91], [-0.14, 5.665, -12.88], [-1.376, 9.723, -12.715], [1.262, 8.349, -12.714], [-3.238, 2.441, -11.744], [-2.247, 5.121, -11.758], [-3.518, 8.944, -11.727], [0.734, 3.682, -11.649], [-0.76, 7.654, -11.587], [-6.126, 3.904, -11.613], [2.11, 6.497, -10.428], [-6.085, 5.986, -9.971], [-2.038, 1.42, -9.773], [-1.961, 9.965, -9.764], [-1.871, 6.224, -9.549], [-4.119, 10.052, -8.411], [0.286, 6.012, -8.363], [-4.082, 6.079, -8.36], [-0.026, 1.96, -8.334], [-3.986, 1.947, -8.206], [-3.999, 4.028, -7.027], [-4.076, 8.081, -7.046], [-0.001, -0.034, -7.016], [0.017, 4.019, -7.069], [0.004, 7.941, -6.948], [-6.001, 4.002, -5.719], [1.974, 3.998, -5.702], [2.017, 8.006, -5.679], [-1.985, 4.022, -5.744], [-2.051, 7.992, -5.725], [-2.001, 10.005, -4.164], [-6.003, 6.003, -4.164], [2.001, 6.003, -4.164], [-2.001, 2.001, -4.164], [-2.001, 6.003, -4.164], [0.0, 10.005, -2.616], [-4.002, 6.003, -2.616], [-4.002, 10.005, -2.616], [0.0, 2.001, -2.616], [0.0, 6.003, -2.616], [-4.002, 4.002, -1.308], [-4.002, 8.004, -1.308], [0.0, 0.0, -1.308], [0.0, 4.002, -1.308], [0.0, 8.004, -1.308], [-6.003, 4.002, 0.0], [2.001, 4.002, 0.0], [2.001, 8.004, 0.0], [-2.001, 4.002, 0.0], [-2.001, 8.004, 0.0], [-2.001, 10.005, 1.549], [-6.003, 6.003, 1.549], [2.001, 6.003, 1.549], [-2.001, 2.001, 1.549], [-2.001, 6.003, 1.549], [0.0, 10.005, 3.098], [-4.002, 6.003, 3.098], [-4.002, 10.005, 3.098], [0.0, 2.001, 3.098], [0.0, 6.003, 3.098], [-4.002, 4.002, 4.406], [-4.002, 8.004, 4.406], [0.0, 0.0, 4.406], [0.0, 4.002, 4.406], [0.0, 8.004, 4.406], [-6.027, 4.031, 5.751], [2.005, 3.951, 5.734], [2.027, 8.019, 5.685], [-2.0, 3.94, 5.699], [-2.027, 8.076, 5.726], [-2.071, 5.996, 7.13], [2.033, 6.013, 7.191], [-1.892, 1.951, 7.307], [-2.107, 10.072, 7.36], [-6.018, 5.988, 7.398], [-0.046, 6.13, 8.59], [-3.977, 2.025, 8.734], [-3.904, 5.866, 8.869], [-4.169, 9.823, 8.963], [0.01, 1.993, 9.012], [0.115, 4.167, 9.862], [-0.357, 8.068, 9.918], [-3.596, 3.877, 10.155], [-4.091, 7.789, 10.195], [-4.604, 10.594, 11.2], [0.28, 1.235, 11.482], [-5.425, 3.964, 11.567], [-6.258, 7.403, 11.659], [-2.12, 8.577, 11.656], [-2.078, 2.012, 11.742], [-1.103, 4.81, 11.762], [0.707, 7.333, 11.85], [-4.225, 8.183, 12.821], [-3.027, 3.986, 12.844], [1.067, 5.342, 12.986], [-2.744, 10.687, 12.987], [-0.103, 9.296, 12.97], [2.53, 8.117, 13.116], [-1.435, 6.772, 13.066], [-0.29, 2.881, 13.07], [-5.684, 5.526, 13.194], [-2.894, 7.449, 13.95], [-2.278, 5.384, 13.961], [-5.53, 8.766, 13.996], [-4.247, 4.739, 13.995], [-3.519, 9.382, 13.994], [-4.863, 6.891, 14.008], [-4.101, 11.384, 14.024], [1.805, 6.695, 14.039], [-1.455, 10.018, 14.018], [-3.585, 2.708, 14.015], [-6.224, 4.047, 14.087], [-1.693, 3.475, 14.086], [1.149, 8.732, 14.123], [-0.881, 1.487, 14.128], [-0.174, 6.059, 14.112], [-0.828, 8.097, 14.109], [0.445, 4.141, 14.152], [1.011, 2.203, 14.154], [-3.554, 6.112, 14.995], [-4.854, 10.086, 15.045], [-2.2, 8.754, 15.113], [-7.536, 4.767, 15.099], [-4.883, 3.371, 15.113], [-2.245, 2.1, 15.138], [0.474, 7.4, 15.144], [-0.924, 4.773, 15.148], [-6.22, 7.47, 15.177], [-4.216, 4.768, 16.089], [-2.898, 7.415, 16.094], [-4.204, 11.413, 16.119], [-3.541, 9.427, 16.112], [-4.855, 6.761, 16.114], [-1.547, 10.073, 16.139], [-2.274, 5.443, 16.114], [1.828, 6.737, 16.136], [-0.871, 8.091, 16.144], [-0.883, 1.436, 16.147], [-6.209, 4.08, 16.134], [-5.529, 8.802, 16.135], [-3.567, 2.755, 16.149], [-6.901, 6.108, 16.154], [0.423, 4.106, 16.168], [-1.562, 3.427, 16.157], [1.119, 8.755, 16.161], [-0.214, 6.085, 16.158], [2.459, 8.094, 17.176], [-2.877, 10.756, 17.163], [-0.217, 9.428, 17.182], [1.122, 5.426, 17.187], [-4.213, 8.097, 17.149], [-1.558, 6.757, 17.157], [-0.22, 2.765, 17.192], [-5.549, 5.433, 17.152], [-2.895, 4.098, 17.164], [-0.222, 6.099, 18.211], [-5.537, 8.765, 18.208], [-2.889, 7.427, 18.194], [-1.564, 3.43, 18.213], [-6.881, 6.088, 18.211], [-4.225, 4.766, 18.197], [1.124, 8.762, 18.219], [-4.21, 11.428, 18.209], [-1.552, 10.098, 18.213], [-0.886, 1.422, 18.22], [-6.221, 4.098, 18.203], [-3.549, 2.762, 18.213], [1.789, 6.765, 18.216], [-3.557, 9.43, 18.201], [-0.885, 8.085, 18.209], [0.45, 4.097, 18.221], [-4.881, 6.764, 18.193], [-2.221, 5.428, 18.2], [-4.884, 10.102, 19.252], [-2.222, 8.763, 19.24], [0.452, 7.43, 19.256], [-6.215, 7.426, 19.241], [-3.554, 6.095, 19.232], [-0.885, 4.759, 19.243], [-7.556, 4.761, 19.255], [-4.886, 3.432, 19.245], [-2.217, 2.096, 19.257], [0.45, 4.093, 20.279], [-4.88, 6.761, 20.278], [-2.224, 5.431, 20.28], [-0.887, 1.416, 20.299], [-6.223, 4.092, 20.288], [-3.556, 2.758, 20.282], [1.792, 6.776, 20.295], [-3.548, 9.44, 20.286], [-0.885, 8.102, 20.283], [-4.224, 11.437, 20.302], [-1.556, 10.1, 20.284], [1.128, 8.759, 20.297], [-5.551, 8.768, 20.278], [-2.888, 7.428, 20.278], [-0.22, 6.097, 20.283], [-6.887, 6.094, 20.283], [-4.219, 4.767, 20.279], [-1.548, 3.427, 20.287], [-4.219, 8.107, 21.316], [-1.55, 6.773, 21.32], [1.121, 5.439, 21.311], [-5.557, 5.426, 21.318], [-2.892, 4.085, 21.315], [-0.215, 2.75, 21.32], [-2.889, 10.771, 21.335], [-0.211, 9.431, 21.32], [2.454, 8.098, 21.352]]}}, {"contact_face": "(110)", "contact_strains_percent": [1.4, -4.4], "area_angstrom2": 48.0, "formula": "H63Ga12In12P27V34", "electron_barrier_eV": 0.76, "hole_barrier_eV": 0.97, "interface_energy_J_per_m2": 0.86, "rough_electron_barriers_at_the_semiconductors_upper_and_lower_faces_from_the_field_in_its_middle_eV": [0.68, 0.84], "k_mesh": [6, 4, 1], "largest_force_eV_per_angstrom": 0.113, "relaxation_settled": true, "thickest_mixed_layer_angstrom": 0.0, "contact_atoms": 97, "contact_atoms_over_3.6_angstrom_from_the_semiconductors": 62, "structure_from_the_learned_potential": {"lattice_angstrom": [[4.002, 4.002, 0.0], [-8.004, 4.002, 0.0], [0.818, 1.763, 37.023]], "species": ["H", "H", "H", "H", "V", "V", "V", "V", "H", "H", "H", "H", "V", "V", "H", "H", "H", "H", "H", "H", "H", "V", "H", "V", "V", "V", "V", "H", "V", "H", "H", "P", "P", "P", "In", "In", "In", "P", "P", "P", "Ga", "Ga", "Ga", "P", "P", "P", "In", "In", "In", "P", "P", "P", "Ga", "Ga", "Ga", "P", "P", "P", "In", "In", "In", "P", "P", "P", "Ga", "Ga", "Ga", "P", "P", "P", "In", "In", "In", "P", "P", "P", "Ga", "Ga", "Ga", "P", "P", "P", "H", "H", "H", "H", "V", "V", "H", "H", "H", "H", "V", "H", "V", "V", "H", "H", "V", "H", "V", "V", "H", "H", "H", "V", "H", "V", "H", "H", "H", "H", "V", "V", "V", "V", "H", "H", "H", "H", "H", "H", "H", "H", "V", "V", "V", "V", "H", "H", "H", "H", "H", "H", "H", "H", "V", "V", "V", "V", "H", "H", "H", "H", "H", "H", "H", "H"], "cartesian_positions_angstrom": [[-5.72, 5.154, -15.692], [-2.175, 5.613, -15.689], [-4.172, 3.616, -15.689], [-3.713, 7.15, -15.683], [-0.402, 5.851, -15.605], [2.521, 2.925, -15.589], [0.518, 0.91, -15.587], [-2.408, 3.846, -15.572], [-0.647, 4.085, -15.53], [0.758, 2.674, -15.528], [-2.641, 2.079, -15.518], [-1.258, 0.69, -15.492], [-4.917, 4.397, -14.285], [-2.946, 6.372, -14.266], [-5.2, 2.658, -14.254], [-6.689, 4.127, -14.203], [-4.697, 6.149, -14.189], [-3.165, 4.607, -14.143], [0.267, 5.161, -14.038], [-0.165, 1.567, -14.008], [1.849, 3.591, -14.004], [0.036, 3.38, -13.996], [-1.747, 3.185, -13.972], [-1.949, 1.38, -13.832], [-0.655, 6.039, -12.755], [-7.263, 4.728, -12.63], [-5.326, 6.674, -12.6], [-2.884, 2.302, -12.552], [-2.562, 4.105, -12.537], [0.856, 2.543, -12.515], [-0.738, 4.224, -12.492], [-2.977, 6.466, -11.97], [-4.883, 4.282, -11.967], [-1.32, 0.762, -11.586], [1.967, 2.231, -9.982], [-2.017, 2.449, -9.822], [-2.016, 5.36, -9.776], [-0.013, 5.983, -8.337], [-4.048, 5.981, -8.369], [0.02, 2.057, -8.33], [-4.066, 4.002, -7.023], [0.024, -0.001, -7.07], [0.046, 4.012, -6.977], [-6.026, 3.997, -5.71], [2.045, 4.008, -5.713], [-2.015, 4.0, -5.733], [-2.001, 6.003, -4.164], [2.001, 2.001, -4.164], [-2.001, 2.001, -4.164], [-4.002, 2.001, -2.616], [-4.002, 6.003, -2.616], [0.0, 2.001, -2.616], [-4.002, 4.002, -1.308], [0.0, 0.0, -1.308], [0.0, 4.002, -1.308], [-6.003, 4.002, 0.0], [2.001, 4.002, 0.0], [-2.001, 4.002, 0.0], [-2.001, 6.003, 1.549], [2.001, 2.001, 1.549], [-2.001, 2.001, 1.549], [-4.002, 2.001, 3.098], [-4.002, 6.003, 3.098], [0.0, 2.001, 3.098], [-4.002, 4.002, 4.406], [0.0, 0.0, 4.406], [0.0, 4.002, 4.406], [-6.002, 3.991, 5.711], [2.004, 3.997, 5.718], [-2.005, 3.995, 5.719], [-5.99, 5.99, 7.249], [-2.048, 5.998, 7.261], [-1.987, 1.997, 7.267], [-4.03, 2.021, 8.776], [0.034, 1.984, 8.814], [-4.03, 6.048, 8.87], [0.137, 4.022, 10.04], [-4.062, 4.013, 10.081], [-0.041, 0.063, 10.244], [-1.654, 3.632, 11.571], [1.933, 4.09, 11.566], [-6.067, 3.794, 11.632], [1.905, 2.701, 11.812], [-0.683, 2.664, 12.356], [0.019, 5.92, 12.479], [-3.586, 5.547, 12.478], [-3.761, 3.728, 12.535], [-1.793, 5.705, 12.692], [-5.947, 5.961, 13.863], [-3.942, 7.931, 13.885], [0.592, 3.378, 13.892], [-1.341, 1.414, 13.899], [0.891, 5.157, 13.905], [-2.943, 2.938, 13.96], [-1.194, 3.186, 13.956], [-6.153, 4.184, 13.987], [-0.892, 4.928, 14.012], [-4.412, 4.38, 14.058], [-4.164, 6.134, 14.089], [-2.432, 6.452, 14.128], [1.349, 2.663, 15.392], [-0.638, 0.662, 15.396], [1.603, 4.422, 15.414], [-0.419, 2.434, 15.442], [0.156, 5.858, 15.45], [-1.613, 5.647, 15.475], [-5.413, 3.426, 15.48], [-3.63, 3.623, 15.486], [-6.883, 4.897, 15.479], [-3.4, 5.404, 15.506], [-1.869, 3.879, 15.512], [-4.894, 6.911, 15.513], [0.881, 5.137, 16.927], [-6.139, 4.153, 16.962], [-1.125, 3.144, 16.958], [-4.135, 6.152, 16.966], [-5.916, 5.928, 16.929], [-0.885, 4.906, 16.96], [-3.913, 7.929, 16.93], [-2.889, 2.899, 16.964], [0.646, 3.369, 16.925], [-2.36, 6.376, 16.964], [-1.353, 1.37, 16.925], [-4.363, 4.373, 16.965], [-3.624, 3.637, 18.441], [1.368, 2.65, 18.427], [-1.62, 5.641, 18.45], [-0.634, 0.65, 18.427], [1.593, 4.424, 18.442], [-5.389, 3.401, 18.434], [-0.402, 2.418, 18.448], [-3.386, 5.401, 18.436], [0.159, 5.856, 18.446], [-6.876, 4.888, 18.432], [-1.85, 3.865, 18.454], [-4.875, 6.89, 18.43], [-4.131, 6.152, 19.894], [0.877, 5.14, 19.962], [-6.13, 4.145, 19.894], [-1.125, 3.144, 19.958], [-2.887, 2.899, 19.934], [-5.915, 5.93, 19.922], [-0.89, 4.907, 19.946], [-3.915, 7.934, 19.923], [-4.349, 4.367, 19.923], [0.64, 3.372, 19.937], [-2.346, 6.362, 19.933], [-1.361, 1.376, 19.935]]}, "structure_relaxed_in_r2scan": {"lattice_angstrom": [[4.002, 4.002, 0.0], [-8.004, 4.002, 0.0], [0.793, 1.773, 37.061]], "species": ["H", "H", "H", "H", "V", "V", "V", "V", "H", "H", "H", "H", "V", "V", "H", "H", "H", "H", "H", "H", "H", "V", "H", "V", "V", "V", "V", "H", "V", "H", "H", "P", "P", "P", "In", "In", "In", "P", "P", "P", "Ga", "Ga", "Ga", "P", "P", "P", "In", "In", "In", "P", "P", "P", "Ga", "Ga", "Ga", "P", "P", "P", "In", "In", "In", "P", "P", "P", "Ga", "Ga", "Ga", "P", "P", "P", "In", "In", "In", "P", "P", "P", "Ga", "Ga", "Ga", "P", "P", "P", "H", "H", "H", "H", "V", "V", "H", "H", "H", "H", "V", "H", "V", "V", "H", "H", "V", "H", "V", "V", "H", "H", "H", "V", "H", "V", "H", "H", "H", "H", "V", "V", "V", "V", "H", "H", "H", "H", "H", "H", "H", "H", "V", "V", "V", "V", "H", "H", "H", "H", "H", "H", "H", "H", "V", "V", "V", "V", "H", "H", "H", "H", "H", "H", "H", "H"], "cartesian_positions_angstrom": [[-5.688, 5.123, -15.696], [-2.174, 5.618, -15.7], [-4.164, 3.612, -15.706], [-3.675, 7.124, -15.68], [-0.403, 5.851, -15.614], [2.558, 2.887, -15.572], [0.546, 0.884, -15.575], [-2.405, 3.853, -15.578], [-0.632, 4.072, -15.538], [0.776, 2.668, -15.522], [-2.632, 2.08, -15.5], [-1.246, 0.678, -15.486], [-4.889, 4.371, -14.291], [-2.914, 6.361, -14.251], [-5.184, 2.648, -14.271], [-6.667, 4.12, -14.19], [-4.668, 6.125, -14.163], [-3.152, 4.605, -14.151], [0.27, 5.165, -14.034], [-0.151, 1.566, -14.015], [1.874, 3.583, -13.993], [0.039, 3.385, -14.003], [-1.744, 3.183, -13.956], [-1.937, 1.372, -13.873], [-0.674, 6.042, -12.771], [-7.268, 4.77, -12.658], [-5.302, 6.705, -12.619], [-2.896, 2.301, -12.569], [-2.605, 4.095, -12.559], [0.88, 2.578, -12.494], [-0.76, 4.223, -12.46], [-2.961, 6.49, -11.918], [-4.916, 4.278, -11.948], [-1.322, 0.802, -11.6], [1.963, 2.23, -10.014], [-2.03, 2.448, -9.812], [-2.052, 5.323, -9.762], [-0.044, 5.982, -8.338], [-4.072, 5.978, -8.355], [0.03, 2.053, -8.336], [-4.083, 3.998, -7.019], [0.016, 0.002, -7.07], [0.038, 4.008, -6.986], [-6.041, 3.998, -5.699], [2.037, 4.011, -5.71], [-2.025, 3.997, -5.735], [-2.001, 6.003, -4.164], [2.001, 2.001, -4.164], [-2.001, 2.001, -4.164], [-4.002, 2.001, -2.616], [-4.002, 6.003, -2.616], [0.0, 2.001, -2.616], [-4.002, 4.002, -1.308], [0.0, 0.0, -1.308], [0.0, 4.002, -1.308], [-6.003, 4.002, 0.0], [2.001, 4.002, 0.0], [-2.001, 4.002, 0.0], [-2.001, 6.003, 1.549], [2.001, 2.001, 1.549], [-2.001, 2.001, 1.549], [-4.002, 2.001, 3.098], [-4.002, 6.003, 3.098], [0.0, 2.001, 3.098], [-4.002, 4.002, 4.406], [0.0, 0.0, 4.406], [0.0, 4.002, 4.406], [-5.999, 3.991, 5.704], [2.005, 3.991, 5.716], [-2.004, 3.996, 5.71], [-5.969, 5.98, 7.255], [-2.038, 5.994, 7.255], [-1.98, 1.996, 7.256], [-4.016, 2.001, 8.768], [0.04, 1.968, 8.797], [-4.005, 6.031, 8.876], [0.159, 4.0, 10.027], [-4.064, 3.981, 10.078], [-0.033, 0.054, 10.242], [-1.658, 3.711, 11.549], [1.944, 4.066, 11.584], [-6.066, 3.804, 11.664], [1.938, 2.657, 11.776], [-0.723, 2.695, 12.329], [0.019, 5.965, 12.405], [-3.577, 5.573, 12.444], [-3.763, 3.772, 12.561], [-1.78, 5.727, 12.695], [-5.953, 5.98, 13.855], [-3.964, 7.953, 13.874], [0.582, 3.378, 13.868], [-1.342, 1.446, 13.863], [0.87, 5.166, 13.896], [-2.966, 2.95, 13.928], [-1.221, 3.229, 13.956], [-6.162, 4.19, 14.018], [-0.903, 4.971, 14.014], [-4.43, 4.401, 14.04], [-4.156, 6.135, 14.117], [-2.428, 6.443, 14.126], [1.354, 2.653, 15.416], [-0.646, 0.663, 15.416], [1.587, 4.427, 15.39], [-0.427, 2.447, 15.414], [0.156, 5.858, 15.432], [-1.629, 5.649, 15.517], [-5.419, 3.426, 15.485], [-3.638, 3.631, 15.472], [-6.889, 4.892, 15.492], [-3.411, 5.411, 15.528], [-1.871, 3.881, 15.504], [-4.893, 6.91, 15.519], [0.872, 5.14, 16.925], [-6.136, 4.141, 16.999], [-1.132, 3.144, 16.956], [-4.142, 6.146, 16.993], [-5.931, 5.934, 16.947], [-0.895, 4.908, 16.975], [-3.925, 7.939, 16.944], [-2.905, 2.913, 16.961], [0.645, 3.365, 16.93], [-2.364, 6.368, 16.986], [-1.356, 1.369, 16.929], [-4.353, 4.362, 16.974], [-3.628, 3.634, 18.464], [1.353, 2.656, 18.443], [-1.624, 5.638, 18.463], [-0.647, 0.655, 18.434], [1.576, 4.435, 18.458], [-5.393, 3.402, 18.457], [-0.422, 2.431, 18.47], [-3.39, 5.399, 18.451], [0.161, 5.85, 18.465], [-6.884, 4.89, 18.447], [-1.845, 3.855, 18.475], [-4.884, 6.893, 18.447], [-4.137, 6.148, 19.903], [0.869, 5.138, 20.001], [-6.143, 4.151, 19.904], [-1.13, 3.14, 20.004], [-2.894, 2.9, 19.966], [-5.928, 5.937, 19.948], [-0.901, 4.91, 19.979], [-3.93, 7.937, 19.943], [-4.357, 4.363, 19.945], [0.639, 3.368, 19.977], [-2.346, 6.364, 19.95], [-1.36, 1.366, 19.976]]}}, {"contact_face": "(100)", "contact_strains_percent": [-4.4, -4.4], "area_angstrom2": 64.1, "formula": "H97Ga16In16P36V57", "electron_barrier_eV": 0.51, "hole_barrier_eV": 1.23, "interface_energy_J_per_m2": 0.65, "rough_electron_barriers_at_the_semiconductors_upper_and_lower_faces_from_the_field_in_its_middle_eV": [0.59, 0.43], "k_mesh": [4, 4, 1], "largest_force_eV_per_angstrom": 0.097, "relaxation_settled": true, "thickest_mixed_layer_angstrom": 0.2, "contact_atoms": 154, "contact_atoms_over_3.6_angstrom_from_the_semiconductors": 101, "structure_from_the_learned_potential": {"lattice_angstrom": [[8.004, 0.0, 0.0], [0.0, 8.004, 0.0], [-2.029, 2.121, 38.947]], "species": ["H", "H", "H", "H", "H", "H", "H", "H", "H", "H", "H", "H", "H", "H", "H", "H", "V", "V", "V", "V", "V", "V", "V", "V", "H", "H", "H", "H", "H", "H", "H", "H", "H", "H", "H", "H", "H", "V", "V", "V", "V", "V", "V", "V", "V", "H", "H", "H", "H", "P", "P", "P", "P", "In", "In", "In", "In", "P", "P", "P", "P", "Ga", "Ga", "Ga", "Ga", "P", "P", "P", "P", "In", "In", "In", "In", "P", "P", "P", "P", "Ga", "Ga", "Ga", "Ga", "P", "P", "P", "P", "In", "In", "In", "In", "P", "P", "P", "P", "Ga", "Ga", "Ga", "Ga", "P", "P", "P", "P", "In", "In", "In", "In", "P", "P", "P", "P", "Ga", "Ga", "Ga", "Ga", "V", "P", "P", "P", "P", "H", "H", "V", "V", "V", "V", "V", "V", "V", "V", "H", "H", "H", "H", "H", "H", "H", "H", "H", "H", "H", "H", "H", "H", "V", "V", "V", "V", "V", "V", "V", "V", "H", "H", "H", "H", "H", "H", "H", "H", "H", "H", "H", "H", "H", "H", "H", "H", "V", "V", "V", "V", "V", "V", "V", "V", "H", "H", "H", "H", "H", "H", "H", "H", "H", "H", "H", "H", "H", "H", "H", "H", "V", "V", "V", "V", "V", "V", "V", "V", "H", "H", "H", "H", "H", "H", "H", "H", "H", "H", "H", "H", "H", "H", "H", "H", "V", "V", "V", "V", "V", "V", "V", "V"], "cartesian_positions_angstrom": [[1.029, 2.928, -16.299], [7.035, 4.941, -16.285], [1.047, 0.911, -16.288], [3.038, 0.945, -16.281], [1.051, 6.935, -16.269], [1.055, 4.904, -16.27], [5.027, 0.949, -16.274], [7.035, 6.932, -16.268], [5.035, 2.934, -16.267], [5.014, 6.934, -16.27], [3.035, 6.937, -16.263], [7.045, 2.932, -16.266], [7.05, 0.932, -16.268], [3.018, 2.925, -16.265], [5.005, 4.947, -16.265], [3.014, 4.907, -16.235], [6.031, 3.965, -15.186], [0.059, 5.911, -15.177], [6.007, 7.933, -15.183], [0.113, 1.941, -15.165], [2.064, 7.949, -15.158], [4.013, 1.961, -15.145], [1.987, 3.842, -15.132], [4.007, 5.96, -15.125], [7.186, 3.058, -14.182], [6.933, 6.846, -14.143], [7.153, 0.823, -14.131], [3.088, 4.8, -14.103], [5.135, 2.852, -14.091], [1.156, 6.853, -14.084], [6.972, 4.982, -14.065], [4.965, 7.008, -14.064], [2.964, 1.002, -14.064], [5.091, 0.992, -14.054], [1.102, 4.952, -14.042], [4.984, 4.897, -14.032], [1.013, 0.897, -14.03], [2.426, 6.069, -13.04], [3.9, 3.616, -13.037], [6.389, 1.988, -13.042], [7.979, 7.66, -12.976], [3.954, 0.027, -12.91], [0.017, 4.032, -12.902], [1.929, 2.07, -12.898], [5.926, 5.999, -12.81], [0.085, 2.336, -12.396], [3.615, 1.943, -12.381], [7.644, 5.941, -12.315], [4.075, 6.352, -12.313], [5.865, 3.866, -11.601], [2.016, 4.128, -11.569], [6.027, 0.119, -11.563], [1.879, 7.955, -11.551], [5.999, 6.004, -9.935], [2.006, 2.045, -9.912], [2.026, 6.046, -9.81], [6.028, 2.03, -9.798], [7.976, 5.999, -8.361], [3.981, 2.0, -8.344], [4.046, 6.013, -8.333], [0.043, 2.014, -8.325], [0.001, -0.003, -7.03], [0.003, 4.016, -7.015], [4.006, 8.011, -7.015], [4.004, 4.006, -7.024], [6.01, 0.003, -5.73], [6.005, 4.0, -5.73], [2.001, 7.999, -5.732], [2.006, 4.006, -5.73], [6.003, 6.003, -4.164], [6.003, 2.001, -4.164], [2.001, 6.003, -4.164], [2.001, 2.001, -4.164], [8.004, 6.003, -2.616], [0.0, 2.001, -2.616], [4.002, 6.003, -2.616], [4.002, 2.001, -2.616], [0.0, 0.0, -1.308], [0.0, 4.002, -1.308], [4.002, 8.004, -1.308], [4.002, 4.002, -1.308], [6.003, 0.0, 0.0], [6.003, 4.002, 0.0], [2.001, 8.004, 0.0], [2.001, 4.002, 0.0], [6.003, 6.003, 1.549], [6.003, 2.001, 1.549], [2.001, 6.003, 1.549], [2.001, 2.001, 1.549], [8.004, 6.003, 3.098], [0.0, 2.001, 3.098], [4.002, 6.003, 3.098], [4.002, 2.001, 3.098], [0.0, 0.0, 4.406], [0.0, 4.002, 4.406], [4.002, 8.004, 4.406], [4.002, 4.002, 4.406], [6.009, -0.002, 5.705], [5.999, 4.011, 5.734], [1.996, 7.998, 5.704], [2.006, 4.008, 5.734], [2.018, 1.986, 7.253], [5.98, 1.991, 7.254], [1.961, 6.027, 7.272], [6.037, 6.031, 7.273], [8.002, 2.019, 8.778], [3.999, 1.627, 8.791], [3.997, 5.983, 8.84], [8.002, 6.021, 8.865], [4.003, 3.798, 9.505], [-0.001, 0.06, 10.075], [8.005, 3.983, 10.066], [3.999, 6.207, 11.197], [4.011, 1.916, 11.321], [2.14, 3.848, 11.35], [5.858, 3.845, 11.35], [2.031, 0.159, 11.43], [5.963, 0.156, 11.43], [-0.006, 5.785, 12.223], [7.987, 2.027, 12.362], [-0.006, 4.065, 12.738], [1.813, 5.963, 12.803], [6.179, 5.963, 12.798], [-0.004, 0.19, 12.821], [1.945, 2.051, 12.932], [4.0, 4.118, 12.924], [6.058, 2.05, 12.93], [3.998, 0.071, 12.98], [0.958, 7.056, 13.942], [2.9, 5.107, 13.939], [2.902, 6.996, 13.944], [7.032, 7.055, 13.943], [5.087, 6.998, 13.944], [5.093, 5.108, 13.94], [0.949, 3.139, 13.994], [7.045, 3.14, 13.996], [2.989, 3.078, 14.017], [5.005, 3.078, 14.015], [2.969, 1.064, 14.057], [5.024, 1.064, 14.056], [0.983, 1.045, 14.072], [7.013, 1.043, 14.073], [-0.003, 5.976, 14.98], [3.996, 6.054, 15.043], [1.947, 4.111, 15.06], [6.05, 4.112, 15.06], [1.979, 0.011, 15.102], [6.017, 0.01, 15.1], [3.999, 2.07, 15.116], [-0.002, 2.089, 15.129], [7.035, 7.012, 16.16], [0.962, 7.01, 16.161], [2.978, 3.084, 16.17], [0.973, 5.066, 16.171], [2.996, 5.062, 16.167], [5.02, 3.082, 16.171], [5.001, 5.064, 16.165], [7.024, 5.066, 16.171], [5.008, 1.044, 16.176], [2.99, 1.044, 16.176], [3.003, 7.035, 16.177], [4.993, 7.034, 16.176], [6.999, 1.043, 16.188], [1.0, 1.045, 16.189], [6.986, 3.079, 16.195], [1.012, 3.079, 16.195], [4.001, 4.067, 17.25], [2.003, 2.056, 17.26], [3.999, 0.049, 17.256], [1.995, 6.052, 17.256], [-0.002, 4.061, 17.271], [5.997, 2.054, 17.258], [-0.001, 0.041, 17.257], [6.003, 6.052, 17.256], [4.998, 3.059, 18.339], [3.001, 1.05, 18.342], [5.001, 7.052, 18.342], [3.0, 5.057, 18.342], [1.002, 3.052, 18.347], [7.002, 1.047, 18.34], [1.002, 7.052, 18.346], [7.0, 5.055, 18.346], [1.002, 1.046, 18.34], [7.001, 7.05, 18.344], [1.002, 5.052, 18.348], [7.002, 3.048, 18.346], [5.001, 1.048, 18.342], [2.998, 7.052, 18.342], [5.001, 5.056, 18.344], [3.006, 3.058, 18.34], [2.008, 4.055, 19.431], [0.0, 2.043, 19.425], [2.003, 0.053, 19.431], [0.001, 6.056, 19.428], [6.001, 4.051, 19.429], [4.003, 2.056, 19.424], [6.003, 0.052, 19.429], [3.998, 6.056, 19.425], [3.01, 3.057, 20.513], [1.002, 1.047, 20.513], [2.999, 7.052, 20.516], [1.005, 5.054, 20.507], [7.002, 3.043, 20.505], [5.003, 1.049, 20.507], [7.008, 7.055, 20.511], [5.002, 5.054, 20.504], [7.012, 1.04, 20.514], [5.0, 7.058, 20.505], [7.004, 5.051, 20.504], [5.007, 3.047, 20.514], [3.003, 1.052, 20.507], [1.004, 7.048, 20.514], [3.004, 5.054, 20.518], [1.006, 3.046, 20.5], [0.01, 4.05, 21.574], [6.006, 2.04, 21.598], [0.014, 0.044, 21.609], [6.0, 6.054, 21.583], [4.015, 4.058, 21.605], [2.002, 2.052, 21.589], [4.005, 0.056, 21.591], [1.996, 6.051, 21.61]]}, "structure_relaxed_in_r2scan": {"lattice_angstrom": [[8.004, 0.0, 0.0], [0.0, 8.004, 0.0], [-2.035, 2.129, 38.971]], "species": ["H", "H", "H", "H", "H", "H", "H", "H", "H", "H", "H", "H", "H", "H", "H", "H", "V", "V", "V", "V", "V", "V", "V", "V", "H", "H", "H", "H", "H", "H", "H", "H", "H", "H", "H", "H", "H", "V", "V", "V", "V", "V", "V", "V", "V", "H", "H", "H", "H", "P", "P", "P", "P", "In", "In", "In", "In", "P", "P", "P", "P", "Ga", "Ga", "Ga", "Ga", "P", "P", "P", "P", "In", "In", "In", "In", "P", "P", "P", "P", "Ga", "Ga", "Ga", "Ga", "P", "P", "P", "P", "In", "In", "In", "In", "P", "P", "P", "P", "Ga", "Ga", "Ga", "Ga", "P", "P", "P", "P", "In", "In", "In", "In", "P", "P", "P", "P", "Ga", "Ga", "Ga", "Ga", "V", "P", "P", "P", "P", "H", "H", "V", "V", "V", "V", "V", "V", "V", "V", "H", "H", "H", "H", "H", "H", "H", "H", "H", "H", "H", "H", "H", "H", "V", "V", "V", "V", "V", "V", "V", "V", "H", "H", "H", "H", "H", "H", "H", "H", "H", "H", "H", "H", "H", "H", "H", "H", "V", "V", "V", "V", "V", "V", "V", "V", "H", "H", "H", "H", "H", "H", "H", "H", "H", "H", "H", "H", "H", "H", "H", "H", "V", "V", "V", "V", "V", "V", "V", "V", "H", "H", "H", "H", "H", "H", "H", "H", "H", "H", "H", "H", "H", "H", "H", "H", "V", "V", "V", "V", "V", "V", "V", "V"], "cartesian_positions_angstrom": [[1.01, 2.912, -16.286], [7.049, 4.956, -16.285], [1.032, 0.904, -16.286], [3.047, 0.954, -16.272], [1.055, 6.937, -16.269], [1.057, 4.905, -16.26], [5.028, 0.96, -16.281], [7.04, 6.914, -16.277], [5.041, 2.922, -16.277], [4.999, 6.915, -16.27], [3.036, 6.933, -16.254], [7.051, 2.916, -16.279], [7.049, 0.929, -16.282], [3.036, 2.903, -16.27], [5.004, 4.934, -16.269], [3.017, 4.894, -16.249], [6.048, 3.956, -15.227], [0.068, 5.931, -15.182], [6.009, 7.924, -15.236], [0.058, 1.909, -15.178], [2.061, 7.968, -15.188], [4.039, 1.953, -15.144], [2.008, 3.833, -15.174], [3.992, 5.928, -15.136], [7.24, 3.099, -14.175], [6.889, 6.816, -14.128], [7.157, 0.762, -14.143], [3.138, 4.694, -14.131], [5.19, 2.86, -14.134], [1.201, 6.855, -14.127], [6.962, 4.99, -14.059], [4.957, 7.013, -14.067], [2.95, 1.032, -14.047], [5.127, 0.979, -14.073], [1.127, 4.942, -14.079], [5.008, 4.879, -14.012], [1.03, 0.912, -14.005], [2.438, 6.004, -13.178], [3.97, 3.525, -13.071], [6.387, 1.972, -13.144], [8.03, 7.591, -13.054], [3.997, 0.104, -12.944], [0.04, 4.091, -12.935], [1.915, 2.033, -12.801], [5.866, 5.998, -12.784], [0.108, 2.385, -12.4], [3.632, 1.909, -12.259], [7.617, 5.92, -12.27], [4.087, 6.394, -12.316], [5.904, 3.832, -11.638], [2.066, 4.189, -11.627], [6.071, 0.168, -11.615], [1.915, 7.854, -11.624], [5.97, 6.004, -9.982], [1.976, 2.021, -9.978], [2.009, 6.022, -9.8], [6.003, 2.025, -9.802], [7.944, 5.999, -8.358], [3.944, 1.999, -8.35], [4.039, 6.015, -8.322], [0.033, 2.015, -8.328], [-0.011, -0.003, -7.038], [-0.01, 4.012, -7.021], [3.993, 8.015, -7.017], [3.992, 3.999, -7.03], [5.999, 0.006, -5.718], [5.992, 3.999, -5.717], [1.988, 7.999, -5.719], [1.994, 4.009, -5.718], [6.003, 6.003, -4.164], [6.003, 2.001, -4.164], [2.001, 6.003, -4.164], [2.001, 2.001, -4.164], [8.004, 6.003, -2.616], [0.0, 2.001, -2.616], [4.002, 6.003, -2.616], [4.002, 2.001, -2.616], [0.0, 0.0, -1.308], [0.0, 4.002, -1.308], [4.002, 8.004, -1.308], [4.002, 4.002, -1.308], [6.003, 0.0, 0.0], [6.003, 4.002, 0.0], [2.001, 8.004, 0.0], [2.001, 4.002, 0.0], [6.003, 6.003, 1.549], [6.003, 2.001, 1.549], [2.001, 6.003, 1.549], [2.001, 2.001, 1.549], [8.004, 6.003, 3.098], [0.0, 2.001, 3.098], [4.002, 6.003, 3.098], [4.002, 2.001, 3.098], [0.0, 0.0, 4.406], [0.0, 4.002, 4.406], [4.002, 8.004, 4.406], [4.002, 4.002, 4.406], [6.005, -0.006, 5.702], [5.997, 4.01, 5.729], [1.999, 7.997, 5.702], [2.007, 4.009, 5.729], [2.024, 1.987, 7.259], [5.98, 1.988, 7.26], [1.979, 6.023, 7.287], [6.025, 6.024, 7.287], [8.004, 2.042, 8.774], [4.001, 1.631, 8.78], [4.002, 5.977, 8.856], [8.004, 6.059, 8.848], [4.007, 3.792, 9.546], [0.0, 0.088, 10.114], [8.005, 4.027, 10.077], [4.0, 6.327, 11.206], [4.0, 1.856, 11.332], [2.181, 3.861, 11.404], [5.827, 3.857, 11.4], [2.074, 0.133, 11.486], [5.929, 0.131, 11.485], [-0.001, 5.851, 12.346], [8.008, 2.029, 12.347], [0.002, 4.07, 12.683], [1.891, 5.966, 12.811], [6.105, 5.963, 12.807], [-0.001, 0.15, 12.803], [1.976, 2.057, 12.964], [4.006, 4.089, 13.012], [6.028, 2.055, 12.964], [4.0, 0.115, 13.065], [0.987, 7.048, 13.923], [2.911, 5.089, 13.978], [2.926, 7.016, 13.975], [7.015, 7.042, 13.919], [5.076, 7.014, 13.971], [5.097, 5.086, 13.983], [0.964, 3.177, 13.961], [7.042, 3.177, 13.96], [2.986, 3.073, 14.06], [5.02, 3.072, 14.062], [2.958, 1.069, 14.094], [5.046, 1.068, 14.093], [0.987, 1.032, 14.04], [7.017, 1.032, 14.041], [0.002, 5.989, 14.957], [4.003, 6.044, 15.071], [1.965, 4.093, 15.107], [6.042, 4.088, 15.11], [1.978, 0.02, 15.142], [6.027, 0.015, 15.138], [4.001, 2.059, 15.133], [0.001, 2.097, 15.096], [7.051, 6.998, 16.142], [0.951, 7.0, 16.142], [2.98, 3.072, 16.18], [0.971, 5.078, 16.151], [3.005, 5.062, 16.174], [5.022, 3.071, 16.179], [4.998, 5.059, 16.172], [7.037, 5.076, 16.15], [5.015, 1.042, 16.183], [2.991, 1.044, 16.185], [3.012, 7.033, 16.17], [4.993, 7.032, 16.172], [7.014, 1.064, 16.175], [0.986, 1.065, 16.178], [6.999, 3.059, 16.185], [1.008, 3.06, 16.183], [4.0, 4.052, 17.263], [2.002, 2.047, 17.263], [4.001, 0.042, 17.252], [1.997, 6.06, 17.249], [0.001, 4.052, 17.25], [6.001, 2.051, 17.262], [-0.004, 0.042, 17.25], [6.007, 6.052, 17.248], [4.999, 3.05, 18.347], [3.003, 1.046, 18.344], [5.003, 7.046, 18.342], [2.997, 5.058, 18.342], [0.995, 3.051, 18.35], [7.008, 1.048, 18.346], [0.995, 7.051, 18.344], [7.006, 5.055, 18.342], [0.99, 1.049, 18.345], [7.002, 7.05, 18.346], [0.998, 5.056, 18.344], [7.007, 3.052, 18.349], [4.999, 1.047, 18.345], [2.998, 7.05, 18.344], [5.0, 5.061, 18.341], [3.001, 3.05, 18.349], [2.0, 4.052, 19.436], [-0.004, 2.047, 19.446], [1.997, 0.053, 19.432], [-0.002, 6.054, 19.441], [5.998, 4.058, 19.43], [4.002, 2.047, 19.434], [6.0, 0.051, 19.436], [3.997, 6.052, 19.433], [3.003, 3.054, 20.525], [1.0, 1.05, 20.532], [2.991, 7.051, 20.521], [0.998, 5.05, 20.52], [6.992, 3.051, 20.521], [4.997, 1.044, 20.519], [7.007, 7.063, 20.528], [5.005, 5.059, 20.516], [7.007, 1.04, 20.532], [4.995, 7.061, 20.517], [6.993, 5.057, 20.518], [5.005, 3.05, 20.518], [2.99, 1.055, 20.52], [1.0, 7.055, 20.528], [3.0, 5.051, 20.524], [0.999, 3.055, 20.521], [-0.006, 4.057, 21.596], [5.995, 2.039, 21.605], [0.008, 0.05, 21.625], [5.996, 6.064, 21.6], [4.015, 4.056, 21.607], [1.996, 2.06, 21.611], [3.991, 0.054, 21.598], [1.996, 6.044, 21.61]]}}], "notes_on_the_results": {"notes": ["in cells 1, 2 and 3 the two interfaces together are rich in the semiconductor's anions, as the search could choose among a face's endings and add atoms; a real contact with fewer to draw on could have another barrier", "the search could add or remove atoms at the chemical potentials given, as if from a reservoir, and the interface energy includes what that gained; had the two crystals been their only source, with pure elements left over or the alloy's proportions shifted, the same cells would give 1.26 J/m², or less if those elements reacted in turn", "along (001) this ordered alloy is a stack of pure planes, and the search tried only three of each face's four endings, so which parent compound's layer meets the contact, and a surplus of up to a plane, may come from that limit or from only a slight preference"]}, "run_times": ["structure search with the learned potential PET-MAD, 7 runs (148 to 305 atoms): 1,045 to 2,080 s each on 16 vCPUs (AMD EPYC, Intel Xeon).", "r²SCAN relaxation in our DFT code, 3 runs (148 to 259 atoms): 142 to 394 s each on 16 vCPUs (AMD EPYC, Intel Xeon).", "r²SCAN single point in our DFT code (259 atoms): 534 s on 60 vCPUs (AMD EPYC).", "r²SCAN single point in our DFT code, 2 runs (148 to 222 atoms): 120 to 261 s each on 16 vCPUs (AMD EPYC)."]}